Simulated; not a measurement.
{"formula": "Zr4Pd7Ga6", "space_group": "Im-3m", "property": "Bader charges", "method": {"name": "r²SCAN, with Bader's analysis of the density", "program": "our DFT code", "known_error": "In our tests on over 100 crystals, our DFT code's and VASP's mean charges of an element differed by 0.01 e in the median, and by about 0.3 e at most, in perchlorates, where our DFT code's match a calculation with all the electrons."}, "notes": ["Sites are numbered by element in the order of the structure's list, and are given only where an element's atoms differ by 0.05 e or more.", "A Bader charge is not an oxidation state: in a salt it's usually smaller, and in an alloy it also counts how the atoms share the space.", "Our own script averages the atoms' charges, and gives any maximum of the density on a bond between two like atoms of a non-metal or metalloid to those atoms.", "Electrons between the atoms, as in an electride, count as an atom's unless the density has a maximum there."], "values": {"mean_charges_e": {"Zr": 1.69, "Pd": -0.95, "Ga": -0.02}, "charges_of_unlike_sites_e": {"Pd1": -0.88, "Pd2": -0.96}, "mean_basin_volumes_Å3": {"Zr": 14.3, "Pd": 18.9, "Ga": 15.5}}, "structure": {"cell": {"a": 8.266}, "sites": [["Zr", "8c", 0.25, 0.25, 0.25], ["Pd", "2a", 0, 0, 0], ["Pd", "12d", 0.25, 0, 0.5], ["Ga", "12e", 0.3128, 0, 0]], "relaxed_in": "r²SCAN", "starting_structure": "a calculated one from the Alexandria database"}, "ground_state": {"method": "r²SCAN", "program": "our DFT code", "energy_above_hull_meV_per_atom": 40, "magnetic_order": "none"}, "run_times": {"this_property": ["Our DFT code, r²SCAN single point with Bader charges (17 atoms, 7×7×7 k-mesh): 41 s on 4 vCPUs (Intel Xeon)."]}}